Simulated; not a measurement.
{"material": "amorphous SiO₂/largely crystalline HfO₂ with an oxide layer of 75% Sn and 25% Ti", "family": "dipole layers between amorphous silica and largely crystalline hafnia", "design": {"dopant": "Ti", "codopant": "Sn", "share": 75}, "added_cations_1e14_per_cm2": {"Sn": 5.44, "Ti": 1.81}, "method": "Learned potentials made this structure. NEP89 quenched the two films, and PET-MAD relaxed them, and then, with every mass set to 25 u, melted the middle of the stack at 5000 K, held it at 3200 K for 4.5 ps, cooled it to 1400 K in 9 ps and then to 100 K, and relaxed it. r²SCAN at 500 eV (PAW, Γ point, dipole correction) then relaxed it for up to 12 steps, towards 0.12 eV/Å. Atoms tagged 0 stayed where the potentials put them, and those tagged 2 moved as one body. The undoped stacks' and crystalline oxides' values were calculated beforehand in the DFT code, with the same PAW files. A threshold shift is the vacuum step of a blank, which is the same stack with a layer of HfO₂, less this stack's.", "check_against_measurements": "This method missed its check: for six elements, differences between mean shifts were 0.32 V off, where 0.25 was allowed and predicting no change gives 0.44. That supports a large change's direction, and not its size. The other quantities are unchecked. No measured shift was compared for Sn. Measured with Ti alone, in other stacks: about +0.25 V for 1 nm of its oxide (Maeng et al., Applied Physics Letters 96, 082905, 2010).", "limits": "There is no silicon channel, gate metal or fixed charge, and the layer was put at the interface by hand. The potentials have no explicit long-range electrostatics. PET-MAD's energies favour large dipoles more than r²SCAN's do, so it probably exaggerates differences between layers. The slab's free faces can set its gap. The melt's height is fixed by an assumed volume for each oxide, which the added thickness mostly repeats.", "note": "This is one small glass. Its step scatters from glass to glass by 0.6 to 1.2 V, depending on the layer, so only the mean of many is a prediction. A state's shares are as the DFT code divides it among the atoms, and another division would give other shares.", "zero_of_the_shifts": "The blank only adds HfO₂ to HfO₂, which should shift nothing, yet its vacuum step lies 0.26 ± 0.05 V from that of the stack with no layer, for an unknown cause. So the zero of these shifts is unsure by about that much, and those from the blank were mostly more negative than the measured ones. This layer's mean shift is negative from the blank and positive from the stack with no layer, so the calculation doesn't show which way it moves a threshold.", "threshold_shift_of_all_cells_V": {"mean": -0.177, "standard_error": 0.064, "cells": 120, "mean_from_the_stack_with_no_layer": 0.059}, "r2SCAN": {"vacuum_step_hafnia_less_silica_eV": -1.315, "slab_gap_eV": 3.177, "highest_filled_state_shares": {"O": 0.95, "Si": 0.0, "Hf": 0.04, "Sn": 0.0, "Ti": 0.0}, "lowest_empty_state_shares": {"O": 0.33, "Si": 0.01, "Hf": 0.04, "Sn": 0.11, "Ti": 0.51}, "threshold_shift_V": 0.317, "largest_force_left_eV_per_angstrom": 0.09, "dopants": {"Sn": {"effective_coordination_number": 4.94, "oxygen_bond_angstrom": 2.008, "share_of_its_oxygens_on_Si": 0.32, "share_of_its_oxygens_on_Hf": 0.68}, "Ti": {"effective_coordination_number": 4.37, "oxygen_bond_angstrom": 1.899, "share_of_its_oxygens_on_Si": 0.33, "share_of_its_oxygens_on_Hf": 0.78}}, "Si_O_Si_bridges": 41, "oxygens_on_one_Si": 14, "O_O_bonds": 0}, "structure_from_the_learned_potentials": {"cell_angstrom": [10.5, 10.5, 29.0], "elements": "O O Si Si Si Si O Si O O O Si O O O O O O O O Si Si Si Si O O O O O O O Si O O O O O O Si O Si O O O Si Si Si Si O O Si Si Si O O O Si O O O O O O Si Si Si O O O O O O Hf O O O Hf O Hf O O Hf Hf O Hf O O O O Hf O Hf Hf O O O O O O O O O O O O O O O O Hf O O Hf Hf O Hf O O O O Hf Hf Hf O Hf Hf Hf Hf O O O O O O Hf O O O O Hf Hf O O Hf O O O O Sn O Sn Sn Sn Ti O O Sn O Sn O O O O O O Ti O O", "tags": "010000111110011101010010010000100010011011011011111011111011000100110000112111222221222122211122112221212111111212222112121212211211222112112121111111111111111111111111", "positions_angstrom": [[1.488, 1.186, 6.804], [3.367, 1.26, 9.81], [5.208, 3.607, 6.148], [2.001, 6.512, 8.369], [0.108, 1.765, 7.499], [2.524, 10.424, 6.578], [9.871, 4.801, 13.543], [4.274, 3.792, 14.07], [2.333, 3.529, 10.356], [1.905, 8.118, 12.375], [6.73, 1.51, 12.388], [10.142, 4.735, 7.798], [2.964, 9.984, 8.097], [0.332, 6.194, 11.43], [5.25, 9.614, 9.749], [3.975, 8.318, 18.326], [0.076, 7.246, 5.005], [7.278, 5.294, 15.219], [6.92, 10.474, 6.017], [7.936, 2.256, 14.618], [5.449, 0.636, 6.351], [6.545, 5.991, 6.29], [3.448, 4.429, 11.133], [3.738, 6.014, 6.013], [5.057, 3.62, 7.765], [6.775, 3.935, 9.733], [7.717, 6.801, 5.534], [5.443, 2.107, 5.671], [2.614, 6.814, 5.18], [1.752, 9.341, 5.646], [2.131, 7.224, 9.807], [5.653, 4.68, 8.828], [9.348, 0.839, 6.989], [1.266, 7.563, 7.373], [7.334, 8.218, 10.389], [9.539, 5.99, 6.978], [3.376, 6.123, 7.598], [6.085, 6.378, 12.958], [8.267, 4.062, 10.293], [9.103, 8.836, 6.12], [5.949, 6.013, 14.519], [0.657, 1.799, 9.074], [10.342, 3.314, 7.018], [4.125, 5.431, 18.413], [8.037, 1.253, 11.482], [9.23, 7.217, 5.934], [1.905, 1.971, 10.16], [6.518, 1.939, 13.922], [4.524, 4.941, 9.993], [9.203, 4.399, 9.047], [2.022, 8.602, 13.944], [4.172, 0.146, 8.976], [1.796, 6.874, 11.366], [8.69, 2.665, 10.997], [1.192, 9.99, 14.035], [8.395, 5.25, 11.393], [9.568, 5.858, 12.369], [7.96, 9.428, 8.214], [1.455, 1.35, 11.563], [7.53, 0.42, 10.211], [6.523, 4.466, 5.722], [3.907, 4.44, 5.585], [3.986, 0.092, 5.831], [6.943, 9.563, 9.56], [1.427, 7.761, 5.756], [8.323, 10.082, 6.787], [3.828, 3.636, 12.505], [2.874, 5.778, 11.797], [5.176, 6.732, 5.823], [1.083, 5.178, 8.409], [6.45, 5.825, 7.94], [5.37, 0.556, 7.97], [7.546, 1.642, 19.852], [5.842, 5.632, 20.306], [7.502, 4.236, 22.173], [9.326, 8.086, 19.528], [7.53, 7.024, 19.836], [0.436, 5.226, 18.642], [7.503, 8.017, 23.552], [0.508, 6.771, 21.971], [4.003, 4.242, 22.183], [5.753, 5.353, 22.456], [4.001, 8.02, 23.558], [9.577, 0.203, 16.397], [5.753, 0.109, 22.465], [0.503, 4.241, 22.182], [9.252, 1.472, 23.945], [4.194, 2.877, 17.956], [2.252, 1.476, 23.952], [4.002, 2.772, 23.576], [5.753, 1.474, 23.942], [0.496, 6.891, 19.831], [8.944, 3.907, 15.04], [2.319, 5.627, 20.227], [2.253, 9.169, 23.989], [2.253, 3.921, 23.995], [5.746, 0.351, 20.295], [2.286, 0.557, 16.424], [9.249, 3.917, 23.994], [0.505, 9.495, 22.172], [3.995, 1.523, 21.989], [7.459, 0.19, 18.406], [2.251, 6.726, 23.936], [5.793, 8.127, 20.109], [7.501, 1.519, 21.987], [9.396, 2.841, 19.69], [2.345, 2.941, 20.086], [7.301, 3.151, 18.308], [0.246, 2.297, 14.545], [4.054, 1.373, 16.446], [3.517, 2.843, 15.124], [3.991, 6.771, 21.972], [9.095, 9.531, 17.896], [0.505, 8.019, 23.557], [5.755, 9.164, 23.984], [2.253, 0.114, 22.47], [7.503, 9.491, 22.166], [5.295, 10.068, 16.618], [9.226, 0.469, 20.392], [4.001, 9.496, 22.172], [2.279, 9.493, 18.657], [0.502, 2.772, 23.577], [3.977, 1.748, 19.93], [9.254, 6.722, 23.924], [0.526, 1.571, 19.854], [9.253, 5.352, 22.456], [2.252, 5.359, 22.461], [4.003, 6.962, 19.854], [3.932, 0.372, 18.431], [5.756, 3.918, 23.995], [3.585, 8.824, 14.316], [2.272, 0.336, 20.323], [5.751, 6.724, 23.923], [0.504, 1.524, 21.99], [7.503, 2.77, 23.573], [2.177, 8.148, 20.143], [5.677, 2.85, 20.226], [9.251, 9.162, 23.982], [0.436, 10.439, 18.557], [9.103, 4.331, 18.363], [9.254, 0.108, 22.465], [1.904, 5.287, 16.633], [7.501, 6.765, 21.968], [2.302, 4.311, 18.483], [1.339, 7.514, 14.962], [9.11, 5.628, 20.294], [7.451, 5.699, 18.163], [6.142, 7.409, 15.441], [5.682, 9.534, 18.588], [9.45, 5.639, 16.446], [0.358, 0.954, 13.097], [7.237, 7.806, 12.272], [5.411, 9.308, 14.798], [0.762, 6.6, 16.441], [5.433, 0.949, 14.668], [1.213, 2.511, 18.022], [0.476, 1.539, 16.42], [9.59, 3.141, 16.763], [5.708, 4.247, 18.776], [8.966, 7.24, 12.967], [7.217, 8.165, 17.965], [4.492, 5.314, 14.685], [5.838, 3.391, 13.97], [1.035, 7.803, 17.884], [9.089, 8.092, 16.367], [7.834, 6.881, 16.549], [6.605, 9.343, 13.266], [9.165, 0.43, 12.298]]}, "structure_after_r2SCAN": {"cell_angstrom": [10.5, 10.5, 29.0], "elements": "O O Si Si Si Si O Si O O O Si O O O O O O O O Si Si Si Si O O O O O O O Si O O O O O O Si O Si O O O Si Si Si Si O O Si Si Si O O O Si O O O O O O Si Si Si O O O O O O Hf O O O Hf O Hf O O Hf Hf O Hf O O O O Hf O Hf Hf O O O O O O O O O O O O O O O O Hf O O Hf Hf O Hf O O O O Hf Hf Hf O Hf Hf Hf Hf O O O O O O Hf O O O O Hf Hf O O Hf O O O O Sn O Sn Sn Sn Ti O O Sn O Sn O O O O O O Ti O O", "tags": "010000111110011101010010010000100010011011011011111011111011000100110000112111222221222122211122112221212111111212222112121212211211222112112121111111111111111111111111", "positions_angstrom": [[1.488, 1.186, 6.804], [3.373, 1.28, 9.786], [5.208, 3.607, 6.148], [2.001, 6.512, 8.369], [0.108, 1.765, 7.499], [2.524, 10.424, 6.578], [9.97, 4.832, 13.43], [4.28, 3.842, 14.003], [2.314, 3.541, 10.327], [1.977, 8.193, 12.271], [6.678, 1.559, 12.272], [10.142, 4.735, 7.798], [2.964, 9.984, 8.097], [0.327, 6.313, 11.338], [5.247, 9.625, 9.757], [4.037, 8.331, 18.15], [0.076, 7.246, 5.005], [7.338, 5.329, 15.049], [6.92, 10.474, 6.017], [7.957, 2.298, 14.453], [5.449, 0.636, 6.351], [6.545, 5.991, 6.29], [3.43, 4.441, 11.095], [3.738, 6.014, 6.013], [5.057, 3.62, 7.765], [6.768, 3.949, 9.749], [7.717, 6.801, 5.534], [5.443, 2.107, 5.671], [2.614, 6.814, 5.18], [1.752, 9.341, 5.646], [2.187, 7.254, 9.772], [5.653, 4.68, 8.828], [9.348, 0.839, 6.989], [1.266, 7.563, 7.373], [7.381, 8.288, 10.367], [9.539, 5.99, 6.978], [3.376, 6.123, 7.598], [6.092, 6.422, 12.826], [8.264, 4.102, 10.285], [9.103, 8.836, 6.12], [5.988, 6.04, 14.389], [0.647, 1.806, 9.068], [10.342, 3.314, 7.018], [4.172, 5.435, 18.23], [8.005, 1.297, 11.398], [9.23, 7.217, 5.934], [1.909, 1.98, 10.128], [6.514, 1.989, 13.81], [4.506, 4.958, 9.966], [9.192, 4.407, 9.033], [2.039, 8.649, 13.843], [4.172, 0.146, 8.976], [1.82, 6.921, 11.315], [8.701, 2.716, 11.006], [1.115, 9.975, 13.947], [8.41, 5.316, 11.35], [9.605, 5.913, 12.302], [7.96, 9.428, 8.214], [1.463, 1.334, 11.524], [7.497, 0.518, 10.098], [6.523, 4.466, 5.722], [3.907, 4.44, 5.585], [3.986, 0.092, 5.831], [6.937, 9.61, 9.53], [1.427, 7.761, 5.756], [8.323, 10.082, 6.787], [3.837, 3.65, 12.449], [2.834, 5.775, 11.769], [5.176, 6.732, 5.823], [1.083, 5.178, 8.409], [6.45, 5.825, 7.94], [5.37, 0.556, 7.97], [7.612, 1.657, 19.664], [5.901, 5.62, 20.109], [7.56, 4.221, 21.973], [9.39, 8.082, 19.342], [7.59, 7.041, 19.656], [0.501, 5.214, 18.47], [7.561, 8.002, 23.352], [0.566, 6.755, 21.771], [4.061, 4.227, 21.983], [5.811, 5.337, 22.256], [4.059, 8.005, 23.358], [9.575, 0.23, 16.222], [5.811, 0.093, 22.265], [0.561, 4.226, 21.982], [9.31, 1.456, 23.745], [4.23, 2.89, 17.798], [2.31, 1.461, 23.752], [4.06, 2.757, 23.376], [5.811, 1.458, 23.743], [0.562, 6.883, 19.64], [9.018, 3.913, 14.893], [2.38, 5.624, 20.034], [2.311, 9.153, 23.789], [2.311, 3.905, 23.796], [5.79, 0.343, 20.102], [2.317, 0.548, 16.227], [9.307, 3.901, 23.794], [0.564, 9.48, 21.973], [4.053, 1.508, 21.789], [7.499, 0.222, 18.223], [2.309, 6.71, 23.736], [5.849, 8.123, 19.93], [7.559, 1.503, 21.787], [9.452, 2.825, 19.488], [2.39, 2.942, 19.918], [7.352, 3.184, 18.137], [0.258, 2.31, 14.398], [4.071, 1.377, 16.293], [3.527, 2.896, 15.056], [4.049, 6.756, 21.772], [9.127, 9.557, 17.726], [0.563, 8.003, 23.357], [5.813, 9.149, 23.784], [2.311, 0.099, 22.27], [7.561, 9.476, 21.966], [5.363, 10.09, 16.479], [9.284, 0.449, 20.178], [4.059, 9.48, 21.973], [2.328, 9.486, 18.469], [0.561, 2.756, 23.377], [4.022, 1.757, 19.75], [9.312, 6.706, 23.724], [0.584, 1.565, 19.662], [9.311, 5.337, 22.256], [2.31, 5.343, 22.261], [4.052, 6.963, 19.666], [3.965, 0.384, 18.249], [5.814, 3.903, 23.795], [3.586, 8.937, 14.236], [2.322, 0.327, 20.125], [5.809, 6.709, 23.723], [0.562, 1.508, 21.79], [7.561, 2.754, 23.373], [2.235, 8.142, 19.96], [5.729, 2.85, 20.044], [9.31, 9.146, 23.782], [0.496, 10.445, 18.34], [9.157, 4.356, 18.195], [9.312, 0.093, 22.266], [1.937, 5.252, 16.438], [7.559, 6.75, 21.769], [2.359, 4.303, 18.296], [1.392, 7.493, 14.799], [9.157, 5.618, 20.091], [7.512, 5.73, 17.974], [6.193, 7.444, 15.297], [5.734, 9.544, 18.425], [9.495, 5.627, 16.288], [0.3, 0.93, 12.992], [7.291, 7.844, 12.224], [5.438, 9.342, 14.673], [0.81, 6.576, 16.272], [5.433, 0.99, 14.546], [1.292, 2.499, 17.838], [0.514, 1.525, 16.263], [9.648, 3.137, 16.61], [5.748, 4.248, 18.596], [8.994, 7.269, 12.961], [7.269, 8.203, 17.792], [4.524, 5.367, 14.596], [5.843, 3.441, 13.898], [1.118, 7.771, 17.707], [9.178, 8.087, 16.242], [7.891, 6.897, 16.384], [6.68, 9.397, 13.198], [9.115, 0.413, 12.184]]}, "run_times": ["melt and quench of 2 cells with the learned potential PET-MAD, 64 runs (168 atoms): 2,033 to 5,583 s each on 4 vCPUs (AMD EPYC, Intel Xeon).", "r²SCAN relaxation, 127 runs (168 atoms): 109 to 1,089 s each on 16 vCPUs (AMD EPYC, Intel Xeon).", "HSE06 single point, 3 runs (168 atoms): 490 to 1,494 s each on 16 vCPUs (AMD EPYC, Intel Xeon)."]}